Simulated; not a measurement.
{"formula": "LaZnIn3", "space_group": "I-4m2", "property": "orbital make-up of the electronic states", "method": {"name": "r²SCAN, with Löwdin's projections of the states", "program": "our DFT code", "known_error": "In our tests on 61 crystals, our DFT code and VASP agreed within 0.05 eV on a centre and 1 point on a share nine times in ten, but another choice of orbitals often changes a share by 10 to 60% of itself, and typically moves a centre by 0.1 eV, or by 0.3 for an early metal's d and 0.7 for a metal's p."}, "notes": ["Our DFT code projects the states on free atoms' orbitals, made orthogonal by Löwdin's method, and our own script averages over energy, so counts and shares are approximate.", "A shell's centre is the mean energy of the middle 80% of its filled states, over all its element's atoms, and its marks are the means around their 10% and 90% points. Its count includes its share of the bonds, so a formally empty shell has one too.", "In our tests against measurement (in arXiv:1505.05245 and arXiv:2007.11150), r²SCAN put the d states of Zn and Cd 1.6 to 3.2 eV too high.", "Energies are from the Fermi level, and states are counted down to −12 eV, or −17 for La 5d, Zn 3d, In 5s and In 5p. A shell may have gaps between its marks, so its centre is a mean and needn't be a level. Weight in a distant band can pull a mark far out, and the centre too.", "Densities of states are of both spins, and are converged to about 5%, except beside narrow peaks and in dips. Those at the Fermi level are averaged over about 0.1 eV, so beside a steep edge they take in its tail.", "The rest of the states lies in shells that aren't named, such as most elements' outer s, or in no orbital, as between the atoms. Most metals' empty p shells aren't projected on, so their neighbours' counts and shares take in part of that weight.", "The d shell of La is wide enough to take in part of the neighbours' states, so its weight in the filled states and at the Fermi level can be too high.", "The f shell of La is empty in the free atom, so its count is mixed in from other states, and its weight in the filled states and at the Fermi level depends much on the projection.", "These states are calculated without spin–orbit coupling, which would split In 5p."], "structure": {"cell": {"a": 4.661, "c": 11.706}, "sites": [["La", "2a", 0, 0, 0], ["Zn", "2c", 0, 0.5, 0.25], ["In", "2d", 0, 0.5, 0.75], ["In", "4e", 0, 0, 0.3833]], "relaxed_in": "r²SCAN", "starting_structure": "a guess, made by putting other elements into a known structure and scaling its cell"}, "values": {"filled_shells": {"La 5d": {"electrons_per_atom": 2.1, "centre_eV": -2.26, "lower_mark_eV": -6.5, "upper_mark_eV": -0.5}, "La 4f": {"electrons_per_atom": 0.2, "centre_eV": -1.25, "lower_mark_eV": -3.9, "upper_mark_eV": -0.2}, "Zn 3d": {"electrons_per_atom": 10.0, "centre_eV": -7.82, "lower_mark_eV": -8.0, "upper_mark_eV": -7.6}, "In 5s": {"electrons_per_atom": 1.1, "centre_eV": -6.61, "lower_mark_eV": -9.2, "upper_mark_eV": -2.8}, "In 5p": {"electrons_per_atom": 2.4, "centre_eV": -3.3, "lower_mark_eV": -7.5, "upper_mark_eV": -1.0}}, "states_at_the_fermi_level_per_eV_per_atom": 0.28, "mean_states_per_eV_per_atom_in_ranges_from_the_fermi_level": {"−1.5 to 0 eV": 0.33, "−0.3 to 0 eV": 0.26, "0 to 0.3 eV": 0.41, "0 to 1.5 eV": 2.01}, "shares_at_the_fermi_level_percent": {"In 5p": 35, "La 5d": 33, "La 4f": 11, "In 5s": 8, "the rest": 12}, "states_at_the_fermi_level_per_eV_per_atom_of_its_element": {"La 5d": 0.46, "La 4f": 0.15, "Zn 3d": 0.006, "In 5s": 0.038, "In 5p": 0.16}}, "ground_state": {"method": "r²SCAN", "program": "our DFT code", "energy_above_hull_meV_per_atom": 102, "magnetic_order": "none"}, "notes_on_the_results": {"notes": ["Within 1.5 eV of the Fermi level the density of states, per eV and atom and averaged over about 0.1 eV, is highest (7.01) at +1.35 eV. It stays above half of that from +1.18 to +1.48 eV. Within 1.5 eV of the Fermi level it is lowest (0.23) at −0.05 eV."]}, "run_times": {"this_property": ["Our DFT code, r²SCAN single point with density of states (5 atoms, 8×8×8 k-mesh, 15×15×15 k-mesh for the density of states): 1.9 min on 4 vCPUs (Intel Xeon)."]}}